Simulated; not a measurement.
{"formula": "BiIn3S6", "space_group": "P2_1/m", "property": "Seebeck coefficient against doping and temperature", "of": {"carriers": "electrons"}, "method": {"name": "Boltzmann equation at a constant relaxation time, on r²SCAN's bands with spin–orbit coupling and without rVV10", "program": "The DFT code and BoltzTraP2 26.3.1", "known_error": "In our only tests with gaps over 1 eV in r²SCAN, on three oxides and TiCoSb, whose gaps reach 2.2 eV, it fell short of all 14 measured coefficients, typically by a third. Our checks add no k-points between the lines that a note describes, so a value can occasionally be off by several times what they show, above all where many bands cross near an edge, as in a supercell."}, "notes": ["Each mass is that of one parabolic band with as many electrons and the same conductivity or Seebeck coefficient.", "The values without an axis are for grains of all orientations side by side. In so low a symmetry the axes are the conductivity's principal ones, which are found anew at each doping and temperature.", "While one sign of carrier conducts, the coefficient depends on how the relaxation time changes with energy, and not on its length. The second set of values has scattering in proportion to the density of states, which in doped crystals missed measurements by more, nearly always falling short, and sometimes had the wrong sign.", "The highest power factor is sought among the dopings of 10¹⁷ to 10²¹ per cm³ that give the coefficient the carriers' own sign, and leave the Fermi level within 0.5 eV of the gap.", "Doping only moves the Fermi level in the static crystal's bands, which is crude at 10²¹ per cm³. Phonon drag and polarons are left out, and whether the crystal can be so doped or so heated isn't calculated.", "The remaining notes are on the crystal's structure and ground state.", "Without spin–orbit coupling, the gap in r²SCAN+rVV10 of a compound of Pb, Bi or Po can be far wider than the real one, as it is in PbTe and Bi₂Te₃.", "With spin–orbit coupling a gap in r²SCAN+rVV10 is usually too narrow, so it needn't be nearer the real one than the gap without."], "values": {"net_doping_per_cm3": [1e+18, 1e+19, 1e+20, 1e+21], "seebeck_coefficient_microvolt_per_K": {"300 K": [-560, -362, -168, -31], "600 K": [-623, -425, -228, -66], "900 K": [-663, -465, -268, -91]}, "seebeck_coefficient_with_scattering_by_density_of_states_microvolt_per_K": {"300 K": [-533, -336, -151, 3], "600 K": [-610, -412, -217, -20], "900 K": [-643, -444, -246, -45]}, "seebeck_coefficient_by_axis_microvolt_per_K": {"best conducting": {"300 K": [-567, -369, -174, -14], "600 K": [-620, -422, -223, -42], "900 K": [-652, -454, -256, -68]}, "second": {"300 K": [-520, -322, -122, -80], "600 K": [-610, -413, -224, -132], "900 K": [-691, -494, -306, -151]}, "third": {"300 K": [-540, -343, -160, -97], "600 K": [-681, -484, -298, -136], "900 K": [-740, -544, -346, -143]}}, "conductivity_over_relaxation_time_1e18_per_ohm_m_s": {"300 K": [0.025, 0.24, 2.3, 13], "600 K": [0.019, 0.19, 1.8, 12], "900 K": [0.016, 0.16, 1.5, 11]}, "conductivity_over_relaxation_time_by_axis_1e18_per_ohm_m_s": {"best conducting": {"300 K": [0.061, 0.61, 5.8, 29], "600 K": [0.049, 0.49, 4.7, 28], "900 K": [0.039, 0.39, 3.8, 24]}, "second": {"300 K": [0.0086, 0.084, 0.67, 5.1], "600 K": [0.0051, 0.051, 0.45, 5.4], "900 K": [0.0044, 0.044, 0.42, 5.2]}, "third": {"300 K": [0.0038, 0.038, 0.31, 3.8], "600 K": [0.0034, 0.034, 0.34, 4.3], "900 K": [0.004, 0.04, 0.41, 4.3]}}, "undoped_seebeck_coefficient_microvolt_per_K": {"900 K": null}, "undoped_seebeck_coefficient_with_scattering_by_density_of_states_microvolt_per_K": {"900 K": -579}, "undoped_seebeck_coefficient_by_axis_microvolt_per_K": {"best conducting": {"900 K": -611}, "second": {"900 K": null}, "third": {"900 K": null}}, "undoped_conductivity_over_relaxation_time_1e18_per_ohm_m_s": {"900 K": null}, "undoped_conductivity_over_relaxation_time_by_axis_1e18_per_ohm_m_s": {"best conducting": {"900 K": 0.00093}, "second": {"900 K": null}, "third": {"900 K": null}}, "undoped_carriers_of_each_sign_per_cm3": {"900 K": 1.9e+16}, "fermi_level_above_the_conduction_band_bottom_eV": {"300 K": [-0.11, -0.05, 0.02, 0.21], "600 K": [-0.27, -0.15, -0.03, 0.19], "900 K": [-0.45, -0.27, -0.09, 0.17]}, "conductivity_mass_in_electron_masses": {"300 K": [1.1, 1.2, 1.2, 2.2], "600 K": [1.5, 1.5, 1.5, 2.3], "900 K": [1.8, 1.8, 1.8, 2.5]}, "seebeck_mass_in_electron_masses": {"300 K": [1.7, 1.7, 1.6, 1.0], "600 K": [1.4, 1.4, 1.3, 1.1], "900 K": [1.2, 1.2, 1.2, 1.1]}, "highest_power_factor_over_relaxation_time_1e10_W_per_m_K2_s": {"300 K": 6.4, "600 K": 10, "900 K": 13}, "doping_at_that_power_factor_per_cm3": {"300 K": 9e+19, "600 K": 2e+20, "900 K": 3e+20}, "seebeck_coefficient_at_that_power_factor_microvolt_per_K": {"300 K": -178, "600 K": -183, "900 K": -179}, "gap_of_these_bands_eV": 1.57}, "structure": {"cell": {"a": 10.711, "b": 3.869, "c": 12.47, "beta": 116.81}, "sites": [["Bi", "2e", 0.1004, 0.25, 0.4104], ["In", "2e", 0.2775, 0.25, 0.7884], ["In", "2e", 0.4703, 0.25, 0.3624], ["In", "2e", 0.8807, 0.25, 0.0341], ["S", "2e", 0.0267, 0.25, 0.763], ["S", "2e", 0.1518, 0.25, 0.1072], ["S", "2e", 0.4869, 0.25, 0.7484], ["S", "2e", 0.6606, 0.25, 0.5795], ["S", "2e", 0.664, 0.25, 0.0651], ["S", "2e", 0.8494, 0.25, 0.4053]], "relaxed_in": "r²SCAN+rVV10", "starting_structure": "a calculated one from the Alexandria database"}, "ground_state": {"method": "r²SCAN+rVV10", "program": "dft", "energy_above_hull_meV_per_atom": 25, "magnetic_order": "none"}, "notes_on_the_results": {"notes": ["The bands have a gap of 1.57 eV, against a gap of 1.90 eV without spin–orbit coupling.", "Within 0.3 eV of their bottom, the conduction bands have minima at the zone-boundary point k = (0.5, 0, 0) (one valley), at the zone-boundary point k = (0, 0.5, 0) (one valley, shared by 2 bands, 0.23 eV higher) and at the zone-boundary point k = (0.5, 0.5, 0) (one valley, 0.28 eV higher). Here k is in the reciprocal axes of the conventional cell. Valleys with a barrier of under 15 meV between them count as one. Where two bands cross, the interpolation can make the crossing look like a valley.", "The sums count the calculated bands' states within 1.2 eV of the band edges, with BoltzTraP2's limit on the Fermi function's argument (fd._FD_XMAX) set to 60. For the second set, our script finds the mean squared velocity at each energy in bins of 0.005 meV, on up to eight randomly shifted k-meshes.", "BoltzTraP2 interpolated the bands from 1,545 k-points that symmetry leaves distinct, and misses further points near the edges by about 1 meV. The crystal's lattice planes lie up to 11.1 Å apart, so each k-point near a band edge was put on a line of 16 across the zone, at right angles to those planes. As a check, the sums were repeated with lines of half as many, and with a Fourier series that is smoother from one line to the next, each time with other random shifts. That changes the given tables of Seebeck coefficients and conductivities by 4% or less, with a coefficient's size taken as at least 86 μV/K and at most 500. Any that it changes by over 5%, or doesn't give, is null, as is an axis's coefficient wherever its conductivity is. So is any mass or power factor that rests on one, or itself changes by over 10%, or whose best doping isn't settled.", "The undoped values hang on the gap, and the coefficient above all on the assumption that electrons and holes have the same relaxation time. At 900 K they hold only for a perfect crystal, since a real one's defects can outnumber so few carriers. At 300 and 600 K so few carriers cross the gap that they aren't given."]}, "run_times": {"this_property": ["r²SCAN single point (20 atoms, 18 k-points): 11 s on 4 vCPUs (AMD EPYC).", "r²SCAN single point (20 atoms, 84 k-points): 10 s on 16 vCPUs (AMD EPYC).", "r²SCAN single point with band energies, 3 runs (20 atoms, 18 k-points): from 8 s (bands at 28 k-points) to 13 s (bands at 72 k-points) on 16 vCPUs (AMD EPYC), summing to 32 s.", "r²SCAN+SOC single point with band energies, 3 runs (20 atoms, 18 k-points): from 23 s (bands at 28 k-points) to 82 s (bands at 105 k-points) on 16 vCPUs (AMD EPYC), summing to 2.9 min.", "r²SCAN+SOC single point with band energies, 7 runs (20 atoms, 18 k-points, bands at 189 k-points): 1.9 to 8.8 min each on 16 vCPUs (Intel Xeon), summing to 32 min.", "BoltzTraP2, band interpolation and Boltzmann transport, 3 runs (20 atoms, 19 bands): from 20 s (781 irreducible k-points) to 32 s (1,545 irreducible k-points) on 4 vCPUs (AMD EPYC), summing to 79 s.", "BoltzTraP2, band interpolation and search for valleys (20 atoms, 19 bands, 228 irreducible k-points): 4 s on 4 vCPUs (AMD EPYC).", "Together these used 9.5 vCPU-hours."]}}